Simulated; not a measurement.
{"formula": "Ir3Zn2Si", "space_group": "Cmmm", "property": "Bader charges", "method": {"name": "r²SCAN, with Bader's analysis of the density", "program": "our DFT code", "known_error": "In our tests on over 100 crystals, our DFT code's and VASP's mean charges of an element differed by 0.01 e in the median, and by about 0.3 e at most, in perchlorates, where our DFT code's match a calculation with all the electrons."}, "notes": ["Sites are numbered by element in the order of the structure's list, and are given only where an element's atoms differ by 0.05 e or more.", "A Bader charge is not an oxidation state: in a salt it's usually smaller, and in an alloy it also counts how the atoms share the space.", "Our own script averages the atoms' charges, and gives any maximum of the density on a bond between two like atoms of a non-metal or metalloid to those atoms.", "Electrons between the atoms, as in an electride, count as an atom's unless the density has a maximum there.", "The values leave out spin–orbit coupling."], "values": {"mean_charges_e": {"Ir": -0.91, "Zn": 0.64, "Si": 1.43}, "charges_of_unlike_sites_e": {"Zn1": 0.62, "Zn2": 0.7, "Zn3": 0.63}, "mean_basin_volumes_Å3": {"Ir": 17.6, "Zn": 9.4, "Si": 7.9}}, "structure": {"cell": {"a": 4.189, "b": 12.574, "c": 6.031}, "sites": [["Ir", "4k", 0, 0, 0.2582], ["Ir", "8n", 0, 0.3286, 0.2663], ["Zn", "2b", 0.5, 0, 0], ["Zn", "2c", 0.5, 0, 0.5], ["Zn", "4i", 0, 0.1664, 0], ["Si", "4j", 0, 0.1611, 0.5]], "relaxed_in": "r²SCAN", "starting_structure": "a calculated one from the Alexandria database"}, "ground_state": {"method": "r²SCAN", "program": "our DFT code", "energy_above_hull_meV_per_atom": 0, "magnetic_order": "none"}, "run_times": {"this_property": ["Our DFT code, r²SCAN single point with Bader charges (12 atoms, 540 k-points): 64 s on 4 vCPUs (AMD EPYC)."]}}